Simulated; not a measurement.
{"formula": "YTeBr", "space_group": "Pmmn", "property": "band gap", "method": {"name": "HSE06, without phonons or spin–orbit coupling, but for the values that name the coupling", "program": "dft", "known_error": "In our tests on 150 semiconductors to which it gave 1 to 4 eV, HSE06 missed the measured gap by 0.3 eV on average, and was up to about 1 eV too narrow in ionic ones."}, "notes": ["The change that spin–orbit coupling makes to the gap is from HSE06 made self-consistent with it.", "In our tests on 16 gaps under 4 eV, HSE06 with the coupling was 0.2 eV narrower than measured on average, and it can be 1 eV narrower in an ionic crystal.", "Coordinates of k are in the reciprocal axes of the conventional cell."], "values": {"band_gap_eV": 1.97, "gap_type": "indirect", "valence_top_at": "zone-boundary point k = (0, 0, 0.5)", "conduction_bottom_at": "zone-boundary point k = (0.5, 0, 0)", "least_direct_gap_eV": 2.13, "least_direct_gap_at": "Γ", "band_gap_with_spin_orbit_eV": 1.85, "least_direct_gap_with_spin_orbit_eV": 1.98}, "structure": {"origin_choice": 2, "cell": {"a": 4.213, "b": 6.079, "c": 8.118}, "sites": [["Y", "2a", 0.25, 0.25, 0.1492], ["Te", "2b", 0.25, 0.75, 0.1276], ["Br", "2b", 0.25, 0.75, 0.6211]], "relaxed_in": "r²SCAN+rVV10", "starting_structure": "a calculated one, made by putting other elements into a structure from the Materials Project or the Crystallography Open Database and relaxing it with the learned potential PET-OMat"}, "ground_state": {"method": "r²SCAN+rVV10", "program": "dft", "energy_above_hull_meV_per_atom": 17, "band_gap_eV": 1.59, "band_gap_with_spin_orbit_eV": 1.48, "magnetic_order": "none"}, "run_times": {"this_property": ["HSE06 single point with band energies, 2 runs (6 atoms): 5 s (16 k-points, bands at 2 k-points) and 16 s (54 k-points, bands at 4 k-points) on 16 vCPUs.", "HSE06+SOC single point with band energies (6 atoms, 16 k-points, bands at 2 k-points): 29 s on 16 vCPUs (AMD EPYC).", "Together these used 13 vCPU-minutes."]}}